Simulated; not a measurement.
{"formula": "Pb3O2(SO4)", "space_group": "P2_1/m", "property": "band gap under pressure", "method": {"name": "r²SCAN+rVV10, from cells of slightly less and more volume with the shape and atoms relaxed, at 0 K", "program": "dft", "known_error": "In our tests of r²SCAN on nine mostly stiff crystals without moments, the gap's dE/d ln V was on average 1.0 eV from the measured one and its dE/dP 7 meV per GPa, though a soft crystal's error per GPa can be many times that."}, "notes": ["Its molecules, chains or layers are only weakly bound to one another, so the modulus, and any slope per GPa, is rough.", "The slopes leave out spin–orbit coupling, which can change them.", "The remaining notes are on the crystal's structure and ground state.", "The gap in r²SCAN+rVV10 is typically 20 to 30% too narrow, by our tests.", "With spin–orbit coupling a gap in r²SCAN+rVV10 is usually too narrow, so it needn't be nearer the real one than the gap without."], "caution": "Some of these results are doubtful; see the notes after them.", "values": {"gap_slope_with_pressure_meV_per_GPa": -32.2, "gap_slope_with_log_volume_eV": 1.39, "least_direct_gap_slope_with_log_volume_eV": 1.11, "hydrostatic_bulk_modulus_GPa": 43.1}, "structure": {"cell": {"a": 7.12, "b": 5.747, "c": 7.996, "beta": 101.55}, "sites": [["Pb", "2e", 0.0829, 0.25, 0.373], ["Pb", "2e", 0.225, 0.25, 0.8473], ["Pb", "2e", 0.6035, 0.25, 0.4166], ["S", "2e", 0.6993, 0.25, 0.859], ["O", "2e", 0.8216, 0.25, 0.726], ["O", "2e", 0.8241, 0.25, 0.0294], ["O", "4f", 0.1762, 0.0011, 0.6198], ["O", "4f", 0.4267, 0.5412, 0.1653]], "relaxed_in": "r²SCAN+rVV10", "starting_structure": "a measured one from the Crystallography Open Database"}, "ground_state": {"method": "r²SCAN+rVV10", "program": "dft", "energy_above_hull_meV_per_atom": 4, "band_gap_eV": 3.24, "band_gap_with_spin_orbit_eV": 3.07, "magnetic_order": "none"}, "notes_on_the_results": {"notes": ["With 2% less and more volume (steps of 0.02 in ln V), and the shape and atoms relaxed, the pressure changes by +0.92 and −0.81 GPa, which is a bulk modulus of 43.1 GPa. Each 1% of volume changes a by 0.40%, b by 0.23% and c by 0.47%, and the angles too.", "The r²SCAN+rVV10 gap changes by −26 meV when squeezed and by +29 meV when stretched, so dE/d ln V is 1.39 eV and dE/dP is −32.2 meV per GPa.", "The least direct gap changes by −21 meV when squeezed and by +23 meV when stretched, so its dE/d ln V is 1.11 eV and its dE/dP is −25.7 meV per GPa.", "Its elastic constants didn't settle whether the structure is mechanically stable, and these results are for it with its symmetry kept."]}, "run_times": {"this_property": ["r²SCAN+rVV10 relaxation in a fixed cell, 9 runs (20 atoms, 120 k-points): from 12 s (1 step) to 44 s (8 steps) on 16 vCPUs (AMD EPYC), summing to 4.1 min.", "r²SCAN+rVV10 single point with band energies, 3 runs (20 atoms, 36 k-points, bands at 53 k-points): 9 to 12 s each on 16 vCPUs (AMD EPYC), summing to 32 s.", "Together these used 74 vCPU-minutes."]}}